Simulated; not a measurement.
{"film": "amorphous Ga₂O₃", "defect": "a doubly ionised oxygen vacancy", "series": "Oxygen vacancies in whole cells of amorphous In–Ga–Zn oxides, from film to film", "method": "Plane-wave PAW DFT in our DFT code, at the one k-point (¼, ¼, ¼) and at the film's own fixed lattice. r²SCAN found the structures, with the middle of a smooth cutoff at 330 eV in the searches and then at 540 eV. HSE06, DD-PBE0 and HISS are single points at those structures, at 510 eV. DD-PBE0 has 1/ε∞ = 0.307 of exact exchange, by the film's calculated ε∞, and HISS is a double range-separated hybrid. An even number of electrons was relaxed without spin, and then tested for a lower magnetic state in r²SCAN, but not in the hybrids. \"HSE06, relaxed\" has each structure converged again in HSE06. The search alone was at the k-point (½, ½, ½). A site is named by the metals about its O in the perfect film. A vacancy's site is the O's place that is left over when all O are matched to those by the least movement. The vacancy was relaxed at every O, and again with each near O halfway into it. Further starts came from a learned potential, which relaxed nine hard shakes at every O, and annealed the 16 lowest sites for 16 ps at up to 900 K. The neutral vacancy was relaxed at every O and about the lowest ionised forms, with metals drawn together, but had no anneal of its own, which may raise the level. A neutral form counts only if it keeps its electrons, though one that gives them to the conduction band may lie lower. A minimum or a hop wasn't kept if its atoms that move over 0.5 Å (16 or more, for a neutral form) form a chain across the cell, and so join their own images. A glass can relax for good when it's disturbed. So at low or limiting minima the defect was undone and the film relaxed, and any gain of over 0.05 eV was added back there, and at each minimum that is nearer to that film than to the first. That test can miss a gain, so a low site may still owe some of its depth to one. It can also find a gain that a form hadn't taken, which puts that form too high. A vacancy's O was put back in its own place and in other holes, 24 of them for the lowest sites. A minimum's chain across the cell was counted from the first film. But once the search had ended, up to two refused minima of charge +2 were tested further, if they lay over 0.05 eV under the lowest and had no chain as counted from a film that had relaxed for good. Each was kept if it stayed that low after more tests for a gain, and also after allowing for its change against plain vacancies in a cell four times as large. A gain that those tests found was also added back at any kept minimum that is nearer to its film than to every earlier one. The table's energies are r²SCAN single points at 540 eV on the search's structures. An O's lowest minimum may also be one that the search for hops came upon, and the low sites were searched hardest. The cell's lowest were relaxed again at 540 eV. A linear fit of ours, of the hybrids' energies to interatomic distances, then picked any further minima of charge +2 that a hybrid might put under the lowest, and up to three of those were converged too. One was passed over if it lay in another relaxed film, or if its own or a neighbour's undoing showed a gain in r²SCAN, or by that fit one of over half its depth in a hybrid. No value is the fit's. A formation energy has the Fermi level at the same method's conduction edge, with the atoms at rest, counts O from ½O₂ and H from ½H₂, and has Kumagai and Oba's correction for a charge's images, as the mean over the cell's converged structures at that charge. The level is the Fermi level at which the lowest forms that were found at the two charges tie, wherever they lie in the cell. It's counted from that edge, so one in the gap is negative. Lengths, charges and harmonic wavenumbers are r²SCAN's. In, Ga and Zn count as bonded to O within 2.65, 2.35 and 2.5 Å, and to H within 2.45, 2.2 and 2.25. A bond to O is broken or made if it passes that by 0.15 Å on both sides.", "film's_making": "The film is modelled by 8 cubic, periodic and stoichiometric cells of 180 atoms, with no surface and no hydrogen of their own. A learned potential cooled each from a melt, at 10 K/ps from 1,900 to 700 K, at no pressure. r²SCAN relaxed the cells to zero pressure, though a cube keeps a shear stress of about 1 GPa, and aged them: it put a vacancy (neutral, and +2) or a proton at each O, or a hydride beside each metal atom, relaxed, undid that and relaxed again, and kept any form that was over 0.04 eV lower with no O–O or metal–metal bond. A wider search can still find lower ones. A sputtered or ALD film isn't made so, and its structure may differ.", "known_errors": "In six cells of different compositions, r²SCAN's search for the ionised vacancy went on with more starts at every O, about 65% more hops and a longer anneal at 1,000 K, which lowered the lowest site in two, by 0.05 and 0.15 eV (2 and 10% of the long-range barrier). None of those cells was of lowered density. A minimum that is nearer to several relaxed films than to the first takes the greatest of their gains, which may be too much. At the search's own sites every method takes r²SCAN's gain, which the lowest has in about a third of the cells. Some of a site's depth in a hybrid may be a gain of the film's that r²SCAN lacks. The remaining tests were of defects at single sites in such films. Forms in five compositions were relaxed again in cells eight times as large, in r²SCAN at the lower cutoff and with no new search. Some bare vacancies then gave their electrons to the band, and fell by 0.4 to 1.5 eV (30% of r²SCAN's gap or more), so the small cell can hold forms that a film wouldn't. They were all three neutral ones whose filled level lay within 0.3 eV of the conduction edge, three of 13 from there to 0.7, and seven of nine at +1 within 0.6, but none of 13 deeper forms. With electrons kept at the defect, 39 levels moved by 0.05 eV (root mean square; 4% of that gap), and 81 formation energies by 0.06, but 20 others, in which more than five atoms move over 0.5 Å, by 0.18 (15%). At the same structures, 16 r²SCAN levels differed in VASP by 0.04 eV, and 40 formation energies by 0.07 (root mean squares; 3 and 5% of the gap). From each method's conduction edge, 29 levels lay on average 0.57 eV higher in r²SCAN than in the RPA with G₀W₀'s edge, and 0.40 higher in HSE06 (19 and 14% of G₀W₀'s gap). DD-PBE0's and HISS's differed from the RPA's by 2 and 5% of it (root mean squares), though their gaps are 17% wider.", "lab_check": "We found no measured thermodynamic level or formation energy of this defect in an amorphous film, so those and their trends with composition are unchecked. In crystalline ZnO, each method makes the vacancy deep, with no stable +1 charge, as is observed. Its filled level's depth there was 32% (1.0 eV) less than its absorption peak's energy in HSE06, which misses our bar of 0.8 eV, and 9 to 11% less in DD-PBE0 and HISS. With no bar set, 53 neutral vacancies' filled levels in amorphous InGaZnO₄ were compared with the mean optical depths of states in two sorts of transistor, which were put down to vacancies only by comparison with DFT. On average HSE06's were 17 and 31% too shallow, DD-PBE0's 36 and 13% too deep, and HISS's within 15%. HSE06's gap of amorphous InGaZnO₄ is 21% under measured ones, and DD-PBE0's and HISS's are 8 to 9% over.", "cell": {"name": "cell 6", "atoms": "Ga72 O108", "side_Å": 12.91, "film's_density_g/cm³": 5.26, "defects_per_cm³": "5e+20"}, "table_in_r²SCAN": {"columns": "the O that was taken out and its metals; after a plain relaxation, the O whose place is vacant, the furthest move of an atom in Å and the energy; and the energy of the lowest minimum that was found with the first O's place vacant. Energies are in eV, over the table's lowest.", "rows": ["72 Ga3 72 0.7 3.80 3.80", "73 Ga3 154 1.8 2.17 none", "74 Ga3 74 0.5 1.88 1.57", "75 Ga3 127 2.8 0.86 3.16", "76 Ga3 76 0.9 1.90 1.90", "77 Ga3 77 1.5 3.91 3.91", "78 Ga3 78 1.4 2.93 2.93", "79 Ga3 113 2.4 1.77 none", "80 Ga3 80 0.9 3.79 3.02", "81 Ga3 81 0.8 3.08 3.00", "82 Ga3 146 1.9 2.28 2.49", "83 Ga2 122 1.4 1.32 1.92", "84 Ga3 91 1.9 1.49 2.25", "85 Ga3 85 1.4 2.97 2.97", "87 Ga3 87 0.9 1.62 1.28", "88 Ga3 88 1.8 0.68 0.57", "89 Ga3 89 0.8 1.36 1.19", "90 Ga3 150 2.8 0.19 2.36", "91 Ga3 91 0.8 1.49 1.39", "92 Ga4 92 0.7 2.10 1.45", "93 Ga3 93 1.4 0.57 0.46", "94 Ga3 94 0.8 3.13 2.77", "95 Ga3 95 1.4 2.17 1.76", "96 Ga3 107 2.5 0.74 none", "97 Ga3 97 0.8 2.01 0.69", "98 Ga3 98 0.9 3.54 3.54", "99 Ga3 99 1.4 1.06 0.74", "100 Ga3 100 1.0 3.31 2.37", "101 Ga2 150 1.6 0.19 0.18", "102 Ga3 102 0.8 1.36 1.20", "103 Ga3 103 1.6 3.15 3.15", "104 Ga3 150 2.0 1.55 3.24", "105 Ga3 105 1.7 2.47 2.47", "106 Ga3 127 2.0 0.86 2.08", "107 Ga3 107 0.7 0.74 0.74", "108 Ga4 108 0.6 1.95 1.95", "109 Ga2 109 1.0 1.99 1.96", "110 Ga3 117 2.6 1.56 none", "111 Ga3 111 1.4 1.77 1.77", "112 Ga3 112 0.8 3.32 3.32", "113 Ga3 113 1.1 1.77 1.13", "114 Ga3 114 0.9 2.88 2.24", "115 Ga4 115 1.2 1.19 1.01", "116 Ga3 116 0.5 1.75 1.24", "117 Ga4 117 0.8 1.56 1.31", "118 Ga3 118 0.5 1.92 1.74", "119 Ga3 119 0.6 1.67 1.23", "120 Ga3 120 0.9 2.04 1.99", "121 Ga3 121 1.1 2.22 1.89", "122 Ga3 122 1.4 1.32 1.32", "123 Ga3 123 1.4 3.06 3.06", "124 Ga3 124 1.4 3.15 3.15", "125 Ga3 125 1.4 1.65 1.65", "126 Ga3 126 0.6 2.93 2.93", "127 Ga3 127 0.8 0.86 0.86", "128 Ga3 128 1.1 2.36 2.36", "129 Ga3 129 1.5 2.58 2.58", "130 Ga3 176 1.5 1.94 2.97", "131 Ga3 150 2.4 0.64 none", "132 Ga3 132 0.9 1.39 0.24", "133 Ga3 133 1.3 2.40 1.85", "134 Ga3 158 2.0 1.67 3.25", "135 Ga3 150 2.5 0.19 1.29", "136 Ga3 136 0.6 1.36 1.02", "137 Ga3 137 0.8 3.39 3.37", "138 Ga3 138 0.6 1.78 0.93", "139 Ga3 139 0.9 2.54 2.27", "140 Ga3 150 3.0 0.19 4.87", "141 Ga3 141 1.1 1.46 1.24", "142 Ga3 142 1.0 2.64 1.78", "143 Ga3 122 3.2 1.32 none", "144 Ga3 148 1.8 1.62 2.50", "145 Ga3 145 0.7 2.75 2.53", "146 Ga3 146 1.3 0.58 0.42", "147 Ga3 147 1.0 1.28 1.19", "148 Ga3 148 0.8 1.62 1.43", "149 Ga3 149 1.2 3.85 3.85", "150 Ga3 150 0.8 0.97 0.19", "151 Ga3 151 0.6 1.84 1.81", "152 Ga3 152 1.3 2.04 2.00", "153 Ga3 153 0.8 2.44 2.04", "154 Ga3 107 2.2 0.74 1.59", "155 Ga4 155 0.7 1.88 1.84", "156 Ga4 136 2.2 1.36 3.22", "157 Ga3 157 0.9 3.59 1.60", "158 Ga3 158 0.6 1.29 1.22", "159 Ga3 159 1.0 2.62 2.53", "160 Ga3 101 2.5 0.18 1.91", "161 Ga3 161 1.3 3.24 2.80", "162 Ga4 162 1.0 2.26 2.26", "163 Ga3 144 1.9 2.72 4.54", "164 Ga2 164 1.2 1.85 1.85", "165 Ga3 165 1.4 1.69 1.69", "166 Ga3 166 1.2 1.49 0.65", "167 Ga3 167 1.6 1.13 0.00", "168 Ga3 168 1.4 2.67 2.67", "169 Ga3 169 0.7 3.07 2.46", "170 Ga3 170 1.4 2.79 2.67", "171 Ga3 171 1.6 1.04 0.80", "172 Ga3 172 1.4 1.72 1.70", "173 Ga3 102 2.2 1.20 1.93", "174 Ga3 174 1.0 1.51 1.46", "175 Ga3 175 1.0 3.02 3.02", "176 Ga3 176 1.0 2.33 1.42", "177 Ga3 177 0.8 3.95 3.22", "178 Ga3 178 1.5 1.51 1.51", "179 Ga3 179 1.2 2.17 1.59"], "after_a_plain_relaxation": {"mean_eV": 1.95, "standard_deviation_eV": 0.92, "mean_by_metals_eV": {"Ga2": "1.34 at 4 sites", "Ga4": "1.76 at 7 sites", "Ga3": "1.99 at 96 sites"}}}, "O_whose_plain_relaxation_failed_or_spanned_the_cell": {"Ga3": 1}, "cell's_gap_eV": {"r²SCAN": 2.29, "HSE06": 3.44, "DD-PBE0": 4.73, "HISS": 4.48, "HSE06, relaxed": 3.45}, "lowest_at_charge_+2": [{"site": "O 167 (Ga3)", "its_metals_in_the_perfect_film_(and_how_many_O_each_has)": "Ga at 1.84 Å (4 O), Ga at 1.91 Å (4 O), Ga at 2.00 Å (5 O)", "film's_change": {"furthest_move": "Ga by 2.78 Å", "move_over_0.5_Å": "11 Ga and 13 O", "bonds_broken": "10 Ga–O", "bonds_made": "14 Ga–O"}, "atoms_within_3.5_Å_xyz": "Ga 2.15 0.98 0.38; O 1.66 1.27 -1.35; O -1.88 -1.58 -0.64; O 2.53 -0.84 0.43; Ga 0.51 0.65 -2.69; O 1.25 2.01 1.62; O -0.43 -0.85 -2.94; Ga -0.77 -3.23 -0.16; O -0.70 3.21 -0.52; O 0.72 -2.93 -1.43; Ga -3.00 -1.27 0.85; O -1.59 -2.68 1.47", "formation_energy_eV": {"r²SCAN": 3.01, "HSE06": 3.48, "DD-PBE0": 4.66, "HISS": 4.61, "HSE06, relaxed": 3.59}, "notes": ["Here or in a minimum beside it the film itself has relaxed for good, for which 0.26 eV, from the search, was added to every method's energy."]}, {"site": "O 167 (Ga3)", "its_metals_in_the_perfect_film_(and_how_many_O_each_has)": "Ga at 1.84 Å (4 O), Ga at 1.91 Å (4 O), Ga at 2.00 Å (5 O)", "film's_change": {"furthest_move": "Ga by 2.79 Å", "move_over_0.5_Å": "12 Ga and 15 O", "bonds_broken": "10 Ga–O", "bonds_made": "15 Ga–O"}, "atoms_within_3.5_Å_xyz": "Ga 2.15 0.97 0.39; O 1.69 1.26 -1.34; O -1.84 -1.60 -0.59; O 2.52 -0.86 0.44; O 1.20 1.99 1.61; Ga 0.54 0.64 -2.70; O -0.36 -0.88 -2.92; Ga -0.76 -3.24 -0.12; O 0.73 -2.97 -1.42; Ga -2.99 -1.29 0.91; O -0.74 3.29 -0.56; Ga -2.23 -1.22 -2.34; O -1.59 -2.69 1.51", "formation_energy_eV": {"r²SCAN": 3.02, "HSE06": 3.52, "DD-PBE0": 4.71, "HISS": 4.71, "HSE06, relaxed": 3.59}, "notes": ["Converging it again in HSE06 moved an atom by 0.5 Å, to the same structure as another site, so the two count once in relaxed HSE06.", "Here or in a minimum beside it the film itself has relaxed for good, for which 0.26 eV, from the search, was added to every method's energy."]}, {"site": "O 150 (Ga3)", "its_metals_in_the_perfect_film_(and_how_many_O_each_has)": "Ga at 1.90 Å (5 O), Ga at 1.92 Å (4 O), Ga at 1.93 Å (5 O)", "film's_change": {"furthest_move": "O by 1.54 Å", "move_over_0.5_Å": "2 O and 3 Ga", "bonds_broken": "5 Ga–O", "bonds_made": "4 Ga–O"}, "atoms_within_3.5_Å_xyz": "O -0.67 1.11 0.85; Ga -1.83 0.11 -0.02; Ga 1.02 1.72 0.60; O -1.60 -1.76 -0.10; O 0.64 1.86 -1.40; O 1.11 -1.79 1.34; O 2.63 0.71 0.62; O -2.05 0.52 -1.83; Ga -0.14 -2.79 0.42; Ga -0.33 0.95 -2.66; O -0.57 0.14 3.22; Ga 0.62 -1.23 3.08; O -3.21 -0.02 1.26", "formation_energy_eV": {"r²SCAN": 3.2, "HSE06": 3.34, "DD-PBE0": 4.35, "HISS": 4.02, "HSE06, relaxed": 3.44}, "notes": ["Here or in a minimum beside it the film itself has relaxed for good, for which 0.06 eV, from the search, was added to every method's energy."]}], "lowest_at_charge_0,_from_226_starts": [{"site": "O 88 (Ga3)", "trapped_electrons": {"of_the_highest_filled_level": "Ga with 3 O has 21% (and gains 0.64 e), Ga with 4 O has 20% (and gains 0.62 e)", "closest_of_those_metals": "Ga–Ga at 2.32 Å, against 3.21 in the perfect film"}, "film's_change": {"furthest_move": "Ga by 1.75 Å", "move_over_0.5_Å": "4 Ga and 4 O", "bonds_broken": "3 Ga–O", "bonds_made": "7 Ga–O"}, "atoms_within_3.5_Å_xyz": "Ga 0.88 1.50 -0.50; O 0.93 0.09 -1.66; O -1.53 -1.36 1.25; O 0.21 1.21 2.30; Ga -0.53 -0.51 2.54; O -0.26 2.81 0.14; O 2.43 1.40 0.66; O -2.35 1.24 1.39; O -1.35 1.64 -2.32; Ga -3.06 -0.38 0.65; O -2.85 -0.47 -1.31; O 1.32 -0.96 2.76; Ga 2.04 0.73 2.39; O 1.24 -2.61 -1.48; Ga -1.02 2.61 1.86; Ga 2.28 -1.03 -2.32; Ga -0.69 0.21 -3.34", "formation_energy_eV": {"r²SCAN": 3.05, "HSE06": 2.91, "DD-PBE0": 3.04, "HISS": 3.36, "HSE06, relaxed": 2.94}}, {"site": "O 138 (Ga3)", "trapped_electrons": {"of_the_highest_filled_level": "Ga with 3 O has 20% (and gains 0.61 e), Ga with 4 O has 18% (and gains 0.59 e)", "closest_of_those_metals": "Ga–Ga at 2.50 Å, against 3.41 in the perfect film"}, "film's_change": {"furthest_move": "O by 1.43 Å", "move_over_0.5_Å": "7 O and 6 Ga", "bonds_broken": "6 Ga–O", "bonds_made": "6 Ga–O"}, "atoms_within_3.5_Å_xyz": "Ga -0.74 0.34 -1.00; Ga -0.38 1.18 1.33; O 0.23 -1.17 -1.45; Ga 0.04 -2.32 -0.01; O 0.57 -1.66 1.71; O -1.83 -1.91 0.43; O 0.06 1.39 -2.43; O -1.58 0.10 2.38; O 0.48 2.92 0.54; O 1.04 0.96 2.67; O -2.49 0.23 -1.80; O 2.80 1.36 0.46; Ga -1.08 -1.73 2.60", "formation_energy_eV": {"r²SCAN": 3.27, "HSE06": 3.07, "DD-PBE0": 3.16, "HISS": 3.42, "HSE06, relaxed": 3.09}, "notes": ["Here or in a minimum beside it the film itself has relaxed for good, for which 0.09 eV, from the search, was added to every method's energy."]}], "level_(+2/0)_from_the_conduction_edge_eV": {"r²SCAN": 0.02, "HSE06": -0.21, "DD-PBE0": -0.66, "HISS": -0.33, "HSE06, relaxed": -0.25}, "methods_agree_on_its_sign": false, "notes": ["The defect was undone at 52 minima of charge +2, and gains of up to 0.64 eV were added back at 152 of all 669."], "run_times": ["rough r²SCAN relaxations of a search, in our DFT code, 134 runs (179 atoms): 68 to 3,042 s each on 4 vCPUs (AMD EPYC, Intel Xeon).", "relaxations with a learned potential, and not DFT, 2 runs (179 atoms): 123 to 145 s each on one shared H100.", "anneals by molecular dynamics, and relaxations with a learned potential, and not DFT, 2 runs (179 atoms): 209 to 233 s each on one shared H100.", "r²SCAN single points at the search's sites, with the search for lower states, in our DFT code, 7 runs (179 atoms): 77 to 92 s each on one H100.", "r²SCAN relaxation and single point, in our DFT code, 9 runs (179 to 180 atoms): 233 to 722 s each on 8 vCPUs (AMD EPYC, Intel Xeon).", "single points in HSE06, DD-PBE0, HISS, with the search for lower states, in our DFT code, 20 runs (179 atoms): 37 to 68 s each on one H100.", "HSE06 relaxation and single point, in our DFT code, 8 runs (179 atoms): 21 to 36 s each on one H100.", "single points in HSE06, DD-PBE0, HISS, with the search for lower states, in our DFT code (180 atoms): 54 s on one H200.", "HSE06 relaxation and single point, in our DFT code (180 atoms): 27 s on one H200.", "rough r²SCAN relaxations of a search, in our DFT code (180 atoms): 62 s on 8 vCPUs (AMD EPYC).", "single points in r²SCAN, HSE06, DD-PBE0, HISS, with the search for lower states, in our DFT code (180 atoms): 147 s on one H200.", "single points in HSE06, with the search for lower states, in our DFT code (180 atoms): 38 s on one H200.", "the whole cell's rough r²SCAN force constants, by finite differences, in our DFT code, 18 runs (179 atoms): 125 to 183 s each on one H100.", "r²SCAN saddle search and single point, in our DFT code, 12 runs (179 atoms): 196 to 629 s each on 8 vCPUs (AMD EPYC, Intel Xeon).", "HSE06 saddle search and single point, in our DFT code, 12 runs (179 atoms): 25 to 34 s each on one H100.", "the molecule O₂ in each method, in our DFT code (2 atoms): 46 s on one H200."]}